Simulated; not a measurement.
{"fragment": "BH3", "formula": "BH3", "covered_by": "acac*, 3 in the cell, or 1.6 a nm²", "abbreviations": {"acac": "acetylacetonate, C5H7O2"}, "face": "Ir(211)", "about": "Part of a network of reactions for the thermal atomic layer deposition of Ir on itself. The slab was cut from the crystal at rev-vdW-DF2's lattice (a = 3.859 Å), and is 8.5 Å thick, with its lowest 50% of atoms held. It has (111) terraces three atoms wide, between (100) steps. In rev-vdW-DF2's tests of this slab with Cl, CO and an adatom, a finer k-mesh than the energies' moved an energy of adsorption by up to 0.008 eV (0.4%), a wider cell (where the site was the same) by 0.009 eV (0.5%), and more held layers by 0.02 eV (1.2%), where the percentages are of those energies' mean size.", "method": "Plane-wave PAW DFT in our DFT code. rev-vdW-DF2 made the structures and vibrations, from starts that learned potentials proposed, and r²SCAN+rVV10, optB88-vdW and RPBE are single points on those structures. optB88-vdW is close kin to rev-vdW-DF2, so their agreement shows little. RPBE has no dispersion, so it binds large fragments too weakly, to the slab and to each other. A star marks what is adsorbed. Energies are electronic, with no zero-point energy unless they say so. PET-MAD ran with D3 dispersion. The slab is Ir120, with its lowest 60 atoms held, in a cell of 1.82 nm² by 27.5 Å, with a dipole correction. Its k-mesh is 2×2 shifted for structures and 2×2 shifted for energies, which are extrapolated from a Gaussian smearing of 0.2 eV. Each energy had a search for lower electronic states. rev-vdW-DF2's also tested for a magnet, and the other methods have spin only where it found one. In a bond or a structure the slab's atoms are marked (s) and the layer's (l), and z is from the slab's highest atom under the layer alone. Atoms count as bonded within 1.22 times the sum of their covalent radii plus 0.1 Å, and hollows of different stacking aren't told apart. Wavenumbers are with the slab held still, so by the reduced mass the stretch of a bond to one of its atoms is too low, by up to about half where that atom is much the lighter. The layer is held still too, so the stretch of a heavy atom's bond to one of its light atoms can be several times too low. The layer's copies are spectators, and whatever the equation names is added to them. Every structure has that same count, which stay whole on the slab but are arranged anew, and its energy is taken against the layer alone, as its own search arranged it, which needn't be the lowest way. What is added can squeeze the spectators into the rest of a small cell, which can cost more than on a wide face at this coverage. Only a metal atom that is added, bare or in a complex, may bond to spectators, and not if one of its ligands is their like. Any other bond to one counts as another species, and so as another step. Whether such a layer would form, or last at a process's temperature, isn't tested here.", "the_layer_alone_in_rev-vdW-DF2": {"copies_by_their_bonds": {"C to 1 Ir (×2); O to 1 Ir (×2)": 2, "C to 1 Ir (×3); O to 1 Ir (×2)": 1}}, "known_errors": ["Against 9 binding energies of H, O and small molecules on Ru, Rh and Ir, derived from measurements, the mean absolute error was 0.33 eV (29% of the mean size) in rev-vdW-DF2, 0.49 (43%) in r²SCAN+rVV10, 0.33 (29%) in optB88-vdW and 0.29 (25%) in RPBE. In rev-vdW-DF2, all of them were too strong. RPBE's error is mostly that of NH₃ and two alkanes, which it binds too weakly or not at all. In rev-vdW-DF2, 7 differences between them of over 0.2 eV (0.61 on average) were 25% off, and 100% had the right sign. So rev-vdW-DF2 missed our pass mark (0.2 eV and 25%, with differences under 50% off and 85% right in sign). Trends between faces are barely tested. No measured case had a halogen, a precursor or a large ligand, or was on Mo or a compound.", "That check is of clean faces. Among spectators only two values were checked, water's binding among O on Ru and CO's barrier to burning among O on Rh (with 0.44 of a layer, against the measured 0.5), and the mean absolute error was 0.18 eV (20% of the mean size) in rev-vdW-DF2, 0.33 (37%) in r²SCAN+rVV10, 0.18 (21%) in optB88-vdW and 0.27 (30%) in RPBE. These are too few for a pass.", "A lower arrangement may exist. A fragment that is no step's reactant has seldom had such a start.", "Of 161 random states and tops on covered faces, a search twice as long from another seed found one lower by over 0.1 eV for 29 (18%), by 1.12 eV at most, and only a higher one for 25. It found one for 1 of the 2 that had none.", "In 14 random cases with no spin in the narrower cells, VASP's r²SCAN+rVV10 gave the saddles' heights over their two ends within 0.008 eV of this program's on average (1.0% of their mean size), and 0.04 eV at worst."], "search": "The learned potential PET-MAD relaxed 66 starts, and then 32 changes to the lowest. Some were set aside, as it broke up (25 starts); it bonded to a spectator (9 starts). Another learned potential relaxed the lowest again. DFT relaxed 5 of the proposed structures.", "reaction": "BH3(g) → BH3*", "its_energy_eV": {"covered": {"rev-vdW-DF2": -2.0, "r²SCAN+rVV10": -2.2, "optB88-vdW": -1.9, "RPBE": -1.47, "range": "0.73 eV, 39% of their mean size (0.30 eV without RPBE)", "signs": "agree"}, "clean": {"rev-vdW-DF2": -2.45, "r²SCAN+rVV10": -2.79, "optB88-vdW": -2.2, "RPBE": -1.85}}, "rise_from_the_clean_face_eV": {"rev-vdW-DF2": 0.45, "r²SCAN+rVV10": 0.59, "optB88-vdW": 0.31, "RPBE": 0.38, "range": "0.28 eV, 65% of their mean size (0.28 eV without RPBE)", "signs": "agree"}, "in_rev-vdW-DF2": {"bonded": "B to 2 Ir; H to 1 Ir", "bonded_on_the_clean_face": "B to 3 Ir; H to 1 Ir (×3)", "bonds_to_the_slab_Å": {"B1–Ir(s)": [2.19, 2.38], "H2–Ir(s)": [1.67]}, "own_bonds_Å": {"B1–H3": 1.22, "B1–H4": 1.22}, "bader_charge_e": -0.09, "bader_charges_e": {"B1": 1.26, "H2": -0.2, "H3": -0.58, "H4": -0.57}, "work_function_eV": {"the_layer_alone": 4.23, "with_it": 4.26}, "wavenumbers_cm-1": "155 173 245 438 586 623 723 877 1064 1836 2357 2413", "to_the_nearest_spectators_Å": ["H4–H(l) 2.30", "H4–O(l) 2.83", "H3–H(l) 3.81"], "structure_Å": "B1 0.00 0.00 0.82; H2 -1.35 -0.39 1.41; H3 0.62 -0.92 1.33; H4 0.13 1.08 1.37; Ir(s) 0.08 0.05 -1.37; Ir(s) -2.18 -0.43 -0.04; H(l) 2.11 1.11 2.52; O(l) -2.12 2.71 1.92; H(l) 2.31 -3.82 3.12"}, "notes": ["Some of the clean face's values are from a cell of another width."], "doubts": ["Some of these results are doubtful; see the notes after them."], "notes_on_the_results": {"doubts": ["In rev-vdW-DF2 3 of 5 starts of BH3* didn't stay as they were. The lowest of those became BH2* + H*, 0.77 eV below the given state, which may be short-lived.", "In rev-vdW-DF2 2 of 3 starts of BH3* on the clean face didn't stay as they were. The lowest of those became BH* + 2 H*, 1.56 eV below the given state, which may be short-lived."]}, "run_times": ["a search for a fragment's layers with the learned potential PET-MAD (260 atoms): 10,130 s on 16 vCPUs (AMD EPYC).", "anneals by molecular dynamics, and relaxations with a learned potential, and not DFT (162 atoms): 131 s on one shared H100.", "relaxations with a learned potential, and not DFT, 2 runs (162 to 166 atoms): 2 to 3 s each on one shared H100.", "rev-vdW-DF2 relaxation of a slab in our DFT code, 10 runs (162 to 166 atoms): 565 to 2,841 s each on 16 vCPUs (AMD EPYC, Intel Xeon).", "rev-vdW-DF2 single point on a slab in our DFT code, with a search for lower electronic states, 4 runs (162 to 166 atoms): 196 to 1,807 s each on 16 vCPUs (AMD EPYC, Intel Xeon).", "a search for a fragment's poses with the learned potential PET-MAD (124 atoms): 240 s on 16 vCPUs (AMD EPYC).", "a search for a fragment's poses among spectators with the learned potential PET-MAD (166 atoms): 996 s on 16 vCPUs (Intel Xeon).", "r²SCAN+rVV10 single point on a slab in our DFT code, with a search for lower electronic states, 2 runs (162 to 166 atoms): 302 to 373 s each on 16 vCPUs (AMD EPYC).", "optB88-vdW single point on a slab in our DFT code, with a search for lower electronic states, 2 runs (162 to 166 atoms): 126 to 160 s each on 16 vCPUs (AMD EPYC).", "RPBE single point on a slab in our DFT code, with a search for lower electronic states, 2 runs (162 to 166 atoms): 88 to 150 s each on 16 vCPUs (AMD EPYC, Intel Xeon).", "rev-vdW-DF2 force constants of an adsorbate by finite differences in our DFT code (166 atoms): 2,863 s on 16 vCPUs (Intel Xeon)."]}